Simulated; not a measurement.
{"formula": "Li2BaSiO4", "space_group": "P6_3cm", "property": "refractive index and optical absorption", "method": {"name": "r²SCAN by independent particles, moved to HSE06's gap, without excitons, local fields, phonons or spin–orbit coupling", "program": "dft", "known_error": "In our tests on 54 crystals with direct gaps over 1.2 eV, it missed the refractive index measured below the gap by 3% on average, while Abbe numbers were about a quarter too high, and absorption near the edge was often only half the measured."}, "notes": ["The onsets share the error of HSE06's gap. In our tests on 19 crystals other than halides to which it gave over 6 eV, HSE06 missed the measured gap, mostly an edge of absorption, by 0.65 eV on average, and was usually too narrow.", "The remaining notes are on the crystal's structure and ground state.", "The gap in r²SCAN is typically 20 to 30% too narrow, by our tests."], "structure": {"cell": {"a": 8.101, "c": 10.581}, "sites": [["Li", "6c", 0.2262, 0, 0], ["Li", "6c", 0.2671, 0, 0.3615], ["Ba", "6c", 0.4265, 0, 0.6486], ["Si", "2a", 0, 0, 0.2327], ["Si", "4b", "1/3", "2/3", 0.4022], ["O", "2a", 0, 0, 0.391], ["O", "4b", "1/3", "2/3", 0.2481], ["O", "6c", 0.1926, 0, 0.1859], ["O", "12d", 0.2241, 0.4462, 0.9529]], "relaxed_in": "r²SCAN", "starting_structure": "a measured one from the Crystallography Open Database"}, "values": {"refractive_index_at_long_wavelengths": 1.69, "electronic_permittivity": 2.84, "refractive_index_at_589_nm": 1.7, "birefringence_at_long_wavelengths": 0.001, "birefringence_at_589_nm": 0.001, "abbe_number": 59, "onset_of_direct_absorption_at_1_per_μm_eV": 7.18, "onset_above_band_gap_eV": 0.87, "onset_of_direct_absorption_at_10_per_μm_eV": 7.41, "direct_absorption_at_589_nm_per_μm": 0, "efficiency_of_an_ideal_solar_cell_0.5_μm_thick_by_direct_absorption_percent": 0.0}, "ground_state": {"method": "r²SCAN", "program": "dft", "energy_above_hull_meV_per_atom": 0, "magnetic_order": "none"}, "notes_on_the_results": {"notes": ["Every transition is moved up by 0.99 eV, which makes the least direct gap 6.31 eV, as in HSE06. That is also its band gap.", "The transition across r²SCAN's least direct gap, at Γ, is forbidden or nearly so: its Kane energy 2|p|²/m is under 0.01 eV. The first transition at that point whose mean Kane energy is 1 eV or more lies 0.89 eV higher.", "Direct absorption that is under 1 per μm, but can still matter in a thick piece, begins at the least direct gap of 6.31 eV.", "The polarisations' onsets lie close together: their spread, from where one reaches 1 per μm to where all do, is 0.01 eV.", "Up to 13 eV, the mean ε₂, smoothed by 0.1 eV, has peaks of 3.2 at 9.0 eV and 3.2 at 10.7 eV."]}, "run_times": {"this_property": ["HSE06 single point with band energies (48 atoms, 18 k-points, bands at 3 k-points): 72 s on 16 vCPUs (AMD EPYC).", "r²SCAN single point with independent-particle optics (48 atoms, 48 k-points, 295 bands, k·p interpolation between the k-points): 3.0 min on 4 vCPUs (Intel Xeon).", "r²SCAN single point with independent-particle optics (48 atoms, 48 k-points, 1 k-point for the optics, 116 empty bands): 29 s on 16 vCPUs (AMD EPYC).", "Together these used 39 vCPU-minutes."]}}